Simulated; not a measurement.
{"fragment": "MoH2Cp", "formula": "MoC5H7", "abbreviations": {"Cp": "cyclopentadienyl, C5H5"}, "face": "tetragonal MoSi₂(112)", "about": "Part of a network of reactions for the thermal atomic layer deposition of MoSi2 on itself. The slab was cut from the crystal at rev-vdW-DF2's lattice (a = 3.215, c = 7.867 Å), and is 8.3 Å thick, with its lowest 57% of atoms held and Si outermost. In rev-vdW-DF2 it had the lowest surface energy of 19 endings of 9 low-index faces that aren't polar, each in its smallest cell, at chemical potentials midway between those of the film's equilibria with its two neighbouring solids. In rev-vdW-DF2's tests of this slab with Cl, CO and an adatom, a finer k-mesh than the energies' moved an energy of adsorption by up to 0.02 eV (1.8%), a wider cell (where the site was the same) by 0.03 eV (2.3%), and more held layers by 0.09 eV (7.4%), where the percentages are of those energies' mean size. Its outer atoms shift off their symmetric places, in patterns that lie within 0.02 eV a cell of one another. The film is taken to be this form of the crystal, though it may grow in another, or be amorphous.", "method": "Plane-wave PAW DFT. rev-vdW-DF2 made the structures and vibrations, from starts that learned potentials proposed, and r²SCAN+rVV10, optB88-vdW and RPBE are single points on those structures. optB88-vdW is close kin to rev-vdW-DF2, so their agreement shows little, and RPBE has no dispersion, so it binds large fragments too weakly. A star marks what is adsorbed. Each fragment is alone in its cell on a clean face, where a film that grows is crowded and rough. Energies are electronic, with no zero-point energy unless they say so. The slab is Mo24Si60, with its lowest 48 atoms held, in a cell of 1.24 nm² by 25 Å, with a dipole correction. Its k-mesh is 2×2 shifted for structures and 3×3 for energies, which are extrapolated from a Gaussian smearing of 0.2 eV. Each energy had a search for lower electronic states. rev-vdW-DF2's also tested for a magnet, and the other methods have spin only where it found one. Free molecules and solids were relaxed in rev-vdW-DF2 too, in cells and meshes of their own, and each method has one cutoff for them and the slab. Atoms count as bonded within 1.22 times the sum of their covalent radii plus 0.1 Å, and hollows of different stacking aren't told apart. Wavenumbers are with the slab held still, so by the reduced mass the stretch of a bond to one of its atoms is too low, by up to about half where that atom is much the lighter.", "search": "The learned potential PET-MAD relaxed 112 starts, which were made by docking it at random sites. It then tried 96 changes to the lowest. Another learned potential relaxed 144 more starts. DFT relaxed 5 of the proposed structures.", "known_errors": ["Against 9 binding energies of H, O and small molecules on Ru, Rh and Ir, derived from measurements, the mean absolute error was 0.33 eV (29% of the mean size) in rev-vdW-DF2, 0.49 (43%) in r²SCAN+rVV10, 0.33 (29%) in optB88-vdW and 0.29 (25%) in RPBE. In rev-vdW-DF2, all of them were too strong. RPBE's error is mostly that of NH₃ and two alkanes, which it binds too weakly or not at all. In rev-vdW-DF2, 7 differences between them of over 0.2 eV (0.61 on average) were 25% off, and 100% had the right sign. So rev-vdW-DF2 missed our pass mark (0.2 eV and 25%, with differences under 50% off and 85% right in sign). Trends between faces are barely tested. No measured case had a halogen, a precursor or a large ligand, or was on Mo or a compound.", "In all 26 whole reactions that were checked against tabulated enthalpies (of metal halides, carbonyls and RuO₄), all four methods put the way from the gaseous precursor to the film too far uphill, by a mean 1.6 to 1.9 eV a molecule (47% to 57% of the mean size). Their spread doesn't show this error, and how it's shared among the steps is unknown.", "A random 75 early fragments were searched again, about three times as hard and from another seed. In rev-vdW-DF2 that found a state over 0.1 eV lower (3% of a mean formation energy) in 6 of them, by at most 0.8 eV. The larger ones among them had had about 50 to 65 starts on PET-MAD, where later ones have 112."], "first_starts_that_became_something_else_on_PET-MAD": {"MoH(Cp)* + H*": 4, "MoH(CpH)*": 1}, "formation_energy_eV": {"reaction": "Mo(solid) + 5 CH4(g) → MoH2(Cp)* + 6.5 H2(g)", "rev-vdW-DF2": 4.09, "r²SCAN+rVV10": 4.59, "optB88-vdW": 4.23, "RPBE": 5.54, "range": "1.45 eV, 31% of their mean size (0.50 eV without RPBE)", "signs": "agree"}, "in_rev-vdW-DF2": {"bonded": "Mo to 1 Mo and 5 Si; H to 1 Si; H to 1 Mo", "bonds_to_the_slab_Å": {"Mo1–Si(s)": [2.58, 2.66, 2.7, 2.76, 2.85], "Mo1–Mo(s)": [3.23], "H12–Si(s)": [1.73], "H13–Mo(s)": [1.92]}, "own_bonds_Å": {"Mo1–C2": 2.35, "Mo1–C4": 2.31, "C2–C4": 1.43, "Mo1–C6": 2.31, "C4–C6": 1.44, "Mo1–C8": 2.29, "C6–C8": 1.43, "Mo1–C10": 2.32, "C2–C10": 1.42, "C8–C10": 1.43, "Mo1–H12": 1.77, "Mo1–H13": 1.88}, "bader_charge_e": -0.18, "bader_charges_e": {"Mo1": 0.79, "C2": -0.12, "C4": -0.13, "C6": -0.14, "C8": -0.12, "C10": -0.1}, "work_function_eV": {"clean": 4.58, "with_it": 3.72}, "d_band_centre_of_the_bonded_atoms_when_clean_eV": -0.28, "largest_move_of_a_slab_atom_Å": 0.27, "wavenumbers_cm-1": "71 73 82 135 156 172 352 359 378 469 585 588 673 803 810 814 824 841 893 897 976 989 990 1037 1045 1094 1105 1135 1238 1336 1348 1396 1402 1512 3113 3122 3135 3143 3151", "poses_and_their_eV_above_it_on_the_structures_mesh": [["Mo to 1 Mo and 5 Si; H to 1 Si; H to 1 Mo", 0.0], ["Mo to 2 Mo and 4 Si; H to 1 Si; H to 1 Mo", 0.18], ["Mo to 2 Mo and 5 Si; C to 1 Si; H to 1 Si (×2)", 0.51]], "structure_Å": "Mo1 0.00 0.00 0.98; C2 0.27 -1.34 2.89; H3 0.86 -2.25 2.95; C4 -1.12 -1.26 2.57; H5 -1.77 -2.10 2.33; C6 -1.54 0.11 2.70; H7 -2.56 0.47 2.65; C8 -0.38 0.88 3.07; H9 -0.36 1.95 3.25; C10 0.72 -0.02 3.19; H11 1.74 0.25 3.46; H12 1.52 0.90 1.12; H13 -0.29 1.83 0.71; Si(s) 0.21 -0.02 -1.71; Mo(s) -0.55 2.40 -1.11; Si(s) -1.44 -1.67 -0.50; Si(s) 1.90 1.59 -0.42; Si(s) -2.21 0.82 -0.06; Si(s) 1.05 -2.36 0.00"}, "doubts": ["Some of these results are doubtful; see the notes after them."], "notes_on_the_results": {"doubts": ["In DFT 2 of its 5 starts didn't stay whole, and the lowest of those became MoH(Cp)* + H*, so this minimum may be a high and short-lived one, whose energy is no guide to how strongly the face binds it."]}, "run_times": ["a search for a fragment's poses with the learned potential PET-MAD (97 atoms): 691 s on 16 vCPUs (AMD EPYC).", "relaxations with a learned potential, and not DFT (97 atoms): 31 s on one shared H100.", "rev-vdW-DF2 relaxation of a slab, 6 runs (84 to 97 atoms): 23 to 950 s each on 16 vCPUs (AMD EPYC, Intel Xeon).", "rev-vdW-DF2 single point on a slab, with a search for lower electronic states, 3 runs (84 to 97 atoms): 16 to 497 s each on 16 vCPUs (AMD EPYC, Intel Xeon).", "r²SCAN+rVV10 single point on a slab, with a search for lower electronic states, 2 runs (84 to 97 atoms): 92 to 103 s each on 16 vCPUs (AMD EPYC).", "optB88-vdW single point on a slab, with a search for lower electronic states, 2 runs (84 to 97 atoms): 29 to 63 s each on 16 vCPUs (AMD EPYC, Intel Xeon).", "RPBE single point on a slab, with a search for lower electronic states, 2 runs (84 to 97 atoms): 35 to 41 s each on 16 vCPUs (AMD EPYC).", "rev-vdW-DF2 force constants of an adsorbate by finite differences in the DFT code, 3 runs (97 atoms): 387 to 1,012 s each on 16 vCPUs (AMD EPYC, Intel Xeon)."]}